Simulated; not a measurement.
{"formula": "Cu6CmO8Cl", "space_group": "Fm-3m", "property": "relaxed structure and formation energy", "method": {"name": "r²SCAN", "program": "dft", "known_error": "On compounds of Pa to Cm in our tests, with or without rVV10, it missed over 50 measured formation enthalpies by 0.07 to 0.08 eV per atom and 147 volumes by 2.2% on average."}, "notes": ["DFT took every step of the relaxation. No distortion of lower symmetry was looked for, except any that an order of spins or orbitals brings, so the crystal may be unstable against one.", "The values with spin–orbit coupling rest on a further run, with no atom moved and the spins started along c. All the others leave it out. With Pa to Cm we haven't tested the coupling's effect on the formation energy against measurement, and it can differ much between functionals and between programs.", "The hull is built from a list of measured and predicted phases of these elements, in the same method. Most of those were relaxed by a learned potential and then loosely by DFT, which in a few left the potential's cell as it was.", "In our tests the cohesive energies of 22 transition metals missed by 0.4 eV per atom on average, and a compound carries its elements' errors in proportion.", "In our tests the cohesive energies of Th to Cm missed by up to 1 eV per atom.", "The density takes Cm's mass number as 247.", "The states at the Fermi level are averaged over about 0.1 eV.", "Our list of phases has no other structure of this formula, so none was compared.", "Nearly all the compounds of Cm from which the hull is built are copies of like elements' compounds, so a missing competing phase is likelier than usual.", "r²SCAN binds monovalent Cu in oxides too weakly against divalent Cu and the metal, by about 0.1 eV for each Cu atom in our test against measurement. So it makes Cu₂O unstable against CuO and Cu, though the real one is stable.", "Curium has no stable isotope, so this crystal is radioactive.", "Without a U, r²SCAN can turn an insulating oxide or halide with moments into a metal.", "r²SCAN can give a metal moments that are too large, or that the real one lacks, and can choose the wrong order."], "caution": "Some of these results are doubtful; see the notes after them.", "structure": {"cell": {"a": 9.253}, "sites": [["Cu", "24d", 0, 0.25, 0.25], ["Cm", "4a", 0, 0, 0], ["Cl", "4b", 0.5, 0.5, 0.5], ["O", "32f", 0.1452, 0.1452, 0.1452]], "relaxed_in": "r²SCAN", "before_relaxation": {"source": "a guess, made by putting other elements into another crystal's structure, with its cell estimated from like compounds, by learned potentials and a fit to DFT's volumes", "space_group": "Fm-3m", "cell": {"a": 9.233}, "sites": [["Cu", "24d", 0, 0.25, 0.25], ["Cm", "4a", 0, 0, 0], ["Cl", "4b", 0.5, 0.5, 0.5], ["O", "32f", 0.1462, 0.1462, 0.1462]]}}, "values": {"formation_energy_eV_per_atom": -1.211, "energy_above_hull_meV_per_atom": 0, "cohesive_energy_eV_per_atom": 4.41, "band_gap_eV": 0.0, "states_at_fermi_level_per_eV_per_atom": 0.14, "unenhanced_sommerfeld_coefficient_mJ_per_K2_per_mol_of_atoms": 0.33, "density_g_per_cm3": 6.64, "volume_Å3_per_atom": 12.38, "magnetic_order": "ferrimagnetic", "kind_of_order_is_decided_in_this_method": false, "net_moment_μB_per_formula_unit": 7.0, "formation_energy_with_spin_orbit_eV_per_atom": -1.219, "band_gap_with_spin_orbit_eV": 0.0, "states_at_fermi_level_with_spin_orbit_per_eV_per_atom": 0.13, "dimensions_of_bonding": 3, "is_polar": false, "nearest_neighbours_Å": {"Cu–O": 1.92, "Cm–O": 2.33, "Cu–Cl": 3.27}, "neighbours": {"Cu": "4 O at 1.92 Å, 8 Cu at 3.27 Å, 2 Cm at 3.27 Å and 2 Cl at 3.27 Å", "Cm": "8 O at 2.33 Å [CmO₈ cube]", "Cl": "12 Cu at 3.27 Å", "O": "3 Cu at 1.92 Å and 1 Cm at 2.33 Å"}, "lowest_mixture_of_other_formulas": [{"formula": "Cu7O8Cl", "space_group": "Fm-3m", "share_of_atoms": 0.5, "formation_energy_eV_per_atom": -0.733, "structure_is_by_analogy": true}, {"formula": "Cu2CmO4", "space_group": "I4_1/a", "share_of_atoms": 0.219, "formation_energy_eV_per_atom": -1.792, "structure_is_by_analogy": true}, {"formula": "CuO", "space_group": "C2/c", "share_of_atoms": 0.188, "formation_energy_eV_per_atom": -0.771, "structure_is_from": "the Materials Project"}, {"formula": "CmOCl", "space_group": "P4/nmm", "share_of_atoms": 0.094, "formation_energy_eV_per_atom": -3.267, "structure_is_by_analogy": true}], "energy_above_that_mixture_meV_per_atom": -2}, "notes_on_the_results": {"notes": ["Through its 2 Cl and 4 O, Cu shares edges with 8 Cu and 2 Cm, and corners with 14 Cu (Cu–Cl–Cu 90 to 180°). Through its 8 O, Cm shares edges with 12 Cu.", "The formation energy is relative to fcc Cu, antiferromagnetic distorted double hcp Cm, Cl₂ molecules and O₂ molecules.", "The relaxed crystal is itself among the listed phases, one built by analogy with a form of YCu₆ClO₈.", "The magnetic order is undecided, since the lowest states are too close to rank with confidence.", "In its magnetic order, a distortion strains the crystal by up to 0.3% and shifts atoms by up to 0.02 Å, which is averaged out in the structure that is given. Before that averaging, 2/3 of Cu has 4 O at 1.91 Å and 1/3 has 4 O at 1.94 Å."]}, "run_times": {"relaxation_and_ground_state": ["r²SCAN single point, 17 runs (16 atoms, spin-polarised): from 23 s (4×4×4 k-mesh) to 1.7 min (5×5×5 k-mesh, light settings) on 4 vCPUs (Intel Xeon), summing to 16 min.", "r²SCAN single point, 12 runs (spin-polarised, light settings): from 19 s (16 atoms, 5×5×5 k-mesh) to 81 s (32 atoms, 64 k-points) on 16 vCPUs, summing to 7.9 min.", "r²SCAN relaxation, 6 runs (16 atoms, spin-polarised): from 50 s (6×6×6 k-mesh, 5 steps) to 2.1 min (6×6×6 k-mesh, 7 steps) on 16 vCPUs (Intel Xeon), summing to 10 min.", "r²SCAN single point with band energies, 3 runs (16 atoms, 432 k-points, spin-polarised): from 48 s (bands at 14 k-points) to 1.8 min (bands at 106 k-points) on 16 vCPUs (Intel Xeon), summing to 3.6 min.", "r²SCAN single point with density of states (16 atoms, 5×5×5 k-mesh, 10×10×10 k-mesh for the density of states, spin-polarised): 28 s on 16 vCPUs (Intel Xeon).", "r²SCAN+SOC single point with density of states (16 atoms, 5×5×5 k-mesh, 10×10×10 k-mesh for the density of states): 4.9 min on 16 vCPUs (Intel Xeon).", "Together these used 8.3 vCPU-hours."]}}